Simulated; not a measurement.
{"formula": "Ni2TiO4", "space_group": "Fd-3m", "property": "band gap", "method": {"name": "HSE06, without phonons or spin–orbit coupling", "program": "dft", "known_error": "In our tests on 44 magnetic insulators of 3d metals, HSE06 missed the measured gap, mostly an edge of absorption, by 0.7 eV on average, and was usually too wide."}, "notes": ["The least direct gap is taken within one spin.", "Excitations within a partly filled d shell can absorb light far below this gap.", "The remaining notes are on the crystal's structure and ground state.", "r²SCAN+U can choose the wrong magnetic order, or give one to a crystal that really has none."], "structure": {"origin_choice": 2, "cell": {"a": 8.352}, "sites": [["Ni", "16c", 0, 0, 0], ["Ti", "8b", 0.375, 0.375, 0.375], ["O", "32e", 0.2477, 0.2477, 0.2477]], "relaxed_in": "r²SCAN+U (U = 2.4 eV on Ni and 1.4 eV on Ti)", "starting_structure": "a calculated one from the Alexandria database"}, "values": {"band_gap_eV": 3.94, "gap_type": "between opposite spins", "valence_top_at": "Γ", "conduction_bottom_at": "Γ", "least_direct_gap_eV": 4.76, "least_direct_gap_at": "Γ", "sizes_of_the_largest_moments_within_atomic_spheres_μB": {"Ni": 1.71, "O": 0.1}}, "ground_state": {"method": "r²SCAN+U", "program": "dft", "energy_above_hull_meV_per_atom": 3, "band_gap_eV": 2.91, "magnetic_order": "ferromagnetic"}, "notes_on_the_results": {"notes": ["The valence top is in the majority spin, and the conduction bottom in the other."]}, "run_times": {"this_property": ["HSE06 single point (14 atoms, 4×4×4 k-mesh, spin-polarised): 54 s on 16 vCPUs (AMD EPYC)."]}}